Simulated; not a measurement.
{"step": "CCN* → CN* + C*", "face": "CoSi₂(111)", "about": "Part of a survey of atoms and small clusters of C, B, Si and P, some with N or O, which a precursor or co-reactant might leave in the thermal atomic layer deposition of CoSi2 on itself. The slab was cut from the crystal at rev-vdW-DF2's lattice (a = 5.349 Å), and is 10.7 Å thick, with its lowest 50% of atoms held and Si outermost. In rev-vdW-DF2 it had the lowest surface energy of 18 endings of 9 low-index faces that aren't polar, each in its smallest cell, at chemical potentials midway between those of the film's equilibria with its two neighbouring solids. In rev-vdW-DF2's tests of this slab with Cl, CO and an adatom, a finer k-mesh than the energies' moved an energy of adsorption by up to 0.02 eV (1.6%), a wider cell (where the site was the same) by 0.01 eV (1.2%), and more held layers by 0.09 eV (7.5%), where the percentages are of those energies' mean size.", "method": "Plane-wave PAW DFT in our DFT code. rev-vdW-DF2 made the structures and vibrations, from starts that learned potentials proposed, and r²SCAN+rVV10, optB88-vdW and RPBE are single points on those structures. optB88-vdW is close kin to rev-vdW-DF2, so their agreement shows little, and RPBE has no dispersion, so it binds large fragments too weakly. A star marks what is adsorbed. Each fragment is alone in its cell on a clean face, where a film that grows is crowded and rough. Energies are electronic, with no zero-point energy unless they say so. The slab is Co36Si72, with its lowest 54 atoms held, in a cell of 1.12 nm² by 25 Å, with a dipole correction. Its k-mesh is 2×2 shifted for structures and 3×3 shifted for energies, which are extrapolated from a Gaussian smearing of 0.2 eV. Each energy had a search for lower electronic states. rev-vdW-DF2's also tested for a magnet, and the other methods have spin only where it found one. Wavenumbers are with the slab held still, so by the reduced mass the stretch of a bond to one of its atoms is too low, by up to about half where that atom is much the lighter. Reactants and products are each at their lowest found, and apart, from runs that aren't among those timed here. Atoms count as bonded within 1.22 times the sum of their covalent radii plus 0.1 Å, and hollows of different stacking aren't told apart.", "search": "The learned potential PET-MAD began 18 scans and 40 guesses with the bonds half made, and refined the lowest, which it also tried at 24 other places. Another learned potential climbed from 32 copies of the lowest tops. DFT tried 1 of the lowest paths, and a lower one may exist. Moves between sites and conformers are taken to be faster than the step. One calculator jumped between all these structures, which is the likely cause of any warning on its trajectory's energy.", "known_errors": ["Against 15 barriers of small molecules on Ru, Rh, Ir and NiAl, derived from measurements (three are those of functionals that match molecular beams, one of them RPBE), the mean absolute error was 0.41 eV (46% of the mean size) in rev-vdW-DF2, 0.50 (55%) in r²SCAN+rVV10, 0.35 (39%) in optB88-vdW and 0.16 (18%) in RPBE. On average rev-vdW-DF2 put the 7 from the gas 0.56 eV (77%) too low, the 5 splittings on the surface 0.29 eV (31%) too low and the 3 recombinations 0.28 eV (22%) too high. In rev-vdW-DF2, 29 differences between them of over 0.2 eV (0.87 on average) were 58% off, and 86% had the right sign. So rev-vdW-DF2 missed our pass mark (0.2 eV and 25%, with differences under 50% off and 85% right in sign). RPBE met it. Trends between faces are barely tested. No measured case had a halogen, a precursor or a large ligand, or was on Mo or a silicide.", "No measured case had B, Si, P, a bare cluster or a C–C scission, and the error in an energy of formation grows with each atom.", "A random 162 steps were searched again on PET-MAD alone, about three times as hard and from another seed. In rev-vdW-DF2 its top was over 0.1 eV lower (about 14% of a typical barrier) in 24, and that much higher in 11. Only 10 of the lower ones were converged saddles that lead to the products, and those were at most 0.5 eV lower.", "As a test of the program alone, VASP made r²SCAN+rVV10 single points on the same structures for 1099 steps of smaller fragments without spin. Its barriers differed from our DFT code's by a mean 0.004 eV (0.6% of their mean size), and by at most 0.03."], "outcome": "The top is a saddle that was converged on DFT's forces, with a negative curvature along its mode. DFT relaxations from its two sides gave the structures before and after it. Those could stop at 0.05 eV/Å, so either may be a shelf and no true minimum.", "top_above_the_reactants_eV": {"rev-vdW-DF2": 1.19, "r²SCAN+rVV10": 1.04, "optB88-vdW": 1.3, "RPBE": 1.4, "range": "0.36 eV, 29% of their mean size (0.26 eV without RPBE)"}, "reaction_energy_eV": {"rev-vdW-DF2": 0.77, "r²SCAN+rVV10": 0.67, "optB88-vdW": 0.8, "RPBE": 0.97, "range": "0.30 eV, 37% of their mean size (0.13 eV without RPBE)", "signs": "agree"}, "rates": {"about": "By transition-state theory, at kT/h over the highest in free energy of the top and the two sides, with no tunnelling, diffusion or count of equivalent paths. Where two fragments meet, a constant is per site, and is to be multiplied by both coverages. The adsorbate's atoms vibrate harmonically on a rigid slab, with imaginary modes and those under 50 cm⁻¹ raised to that, which understates the entropy of what is loosely bound.", "°C": [200, 300, 400], "forward": {"rev-vdW-DF2_zero_point_change_to_the_top_eV": -0.06, "rev-vdW-DF2_prefactor_over_the_top_at_300_°C_per_s": "5.2e+12", "log10_rate_constant_per_s": {"rev-vdW-DF2": [0.6, 2.7, 4.2], "r²SCAN+rVV10": [2.2, 4.1, 5.4], "optB88-vdW": [-0.5, 1.8, 3.5], "RPBE": [-1.7, 0.9, 2.7], "range": [3.9, 3.2, 2.7], "range_without_RPBE": [2.7, 2.3, 1.9]}}, "backward": {"rev-vdW-DF2_zero_point_change_to_the_top_eV": -0.02, "rev-vdW-DF2_prefactor_over_the_top_at_300_°C_per_s": "4.4e+12", "log10_rate_constant_per_s": {"rev-vdW-DF2": [8.2, 9.0, 9.6], "r²SCAN+rVV10": [8.8, 9.5, 10.0], "optB88-vdW": [7.5, 8.4, 9.0], "RPBE": [8.1, 8.9, 9.5], "range": [1.3, 1.1, 1.0], "range_without_RPBE": [1.3, 1.1, 1.0]}}}, "in_rev-vdW-DF2": {"apart": {"CCN*": "C to 1 Co and 2 Si; C to 1 Si; N to 1 Si", "C*": "C to 2 Co and 2 Si", "CN*": "C to 1 Co and 1 Si; N to 1 Co and 1 Si"}, "along_the_path": {"before": {"eV_against_the_top_on_the_structures_mesh": -0.99, "parting_C1–C2_Å": 1.52, "bonded": "C to 2 Co and 2 Si; C to 1 Co and 1 Si; N to 1 Co and 1 Si"}, "top": {"eV_against_the_top_on_the_structures_mesh": 0.0, "parting_C1–C2_Å": 2.41, "bonded": "C to 2 Co and 2 Si; C to 1 Co and 1 Si; N to 1 Co and 1 Si"}, "after": {"eV_against_the_top_on_the_structures_mesh": -0.28, "parting_C1–C2_Å": 3.17, "bonded": "C to 2 Co and 2 Si; C to 1 Co and 1 Si; N to 1 Co and 1 Si"}}, "at_the_top": {"bonds_to_the_slab_Å": {"C1–Si(s)": [1.79, 1.92], "C1–Co(s)": [1.9, 1.93], "C2–Si(s)": [1.86], "C2–Co(s)": [2.05], "N3–Si(s)": [1.86], "N3–Co(s)": [2.14]}, "own_bonds_Å": {"C2–N3": 1.25}, "bader_charge_e": -3.18, "bader_charges_e": {"C1": -1.78, "C2": 0.05, "N3": -1.45}, "work_function_eV": {"clean": 5.15, "with_it": 4.95}, "d_band_centre_of_the_bonded_atoms_when_clean_eV": -1.26, "largest_move_of_a_slab_atom_Å": 0.55, "wavenumbers_cm-1": "253i 249 357 362 421 459 540 743 1591", "structure_Å": "C1 0.00 0.00 0.11; C2 2.05 -0.78 1.12; N3 1.86 -1.99 1.30; Si(s) 0.84 -0.55 -1.53; Co(s) 0.65 1.64 -0.60; Co(s) -1.07 -1.48 -0.52; Si(s) -1.57 0.83 0.31; Co(s) 2.66 -1.62 -0.65; Si(s) 2.63 0.67 0.10; Si(s) 0.66 -2.83 0.15"}}, "notes_on_the_results": {"doubts": ["C* moves an atom of the slab by 1.04 Å, so it doesn't simply lie on the face as that was cut."]}, "run_times": ["a search for a fragment's poses with the learned potential PET-MAD (111 atoms): 625 s on 16 vCPUs (AMD EPYC).", "a search for a step's saddles with the learned potential PET-MAD (111 atoms): 1,346 s on 16 vCPUs (Intel Xeon).", "rev-vdW-DF2 search for a saddle and its ends in our DFT code, with the learned potential PET-MAD choosing the steps (111 atoms): 595 s on 16 vCPUs (Intel Xeon).", "rev-vdW-DF2 relaxation of a slab in our DFT code (108 atoms): 32 s on 16 vCPUs (AMD EPYC).", "rev-vdW-DF2 single point on a slab in our DFT code, with a search for lower electronic states, 3 runs (108 to 111 atoms): 21 to 331 s each on 16 vCPUs (AMD EPYC).", "r²SCAN+rVV10 single point on a slab in our DFT code, with a search for lower electronic states, 2 runs (108 to 111 atoms): 135 to 188 s each on 16 vCPUs (AMD EPYC, Intel Xeon).", "optB88-vdW single point on a slab in our DFT code, with a search for lower electronic states, 2 runs (108 to 111 atoms): 38 to 44 s each on 16 vCPUs (AMD EPYC).", "RPBE single point on a slab in our DFT code, with a search for lower electronic states, 2 runs (108 to 111 atoms): 31 to 39 s each on 16 vCPUs (AMD EPYC).", "searches for saddles and their ends with a learned potential, and not DFT (111 atoms): 22 s on one shared H100.", "rev-vdW-DF2 force constants of an adsorbate by finite differences in our DFT code (111 atoms): 298 s on 16 vCPUs (AMD EPYC)."]}